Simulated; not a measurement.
{"material": "Im-3m W(111) on Cmc2₁ WP₂(111)", "family": "joints between two conductors", "design": {"substrate": "WP2", "film": "W", "fit": 1}, "method": "One abrupt interface between two stoichiometric slabs in vacuum, at 0 K, with the film strained to the substrate. Indices are on the axes of each space group's standard setting. Each crystal was relaxed beforehand in r²SCAN+rVV10 in VASP. The learned potential PET-MAD ranked its faces and endings, and with D3 chose the arrangement, and but for magnetic metals and some other magnets set the film's thinning and inner displacements and each slab's far face, which DFT holds as they are. r²SCAN+rVV10 in our DFT code (PAW, 480 eV, dipole correction) relaxed up to 6 Å on each side of the interface, and the same atoms of each slab alone, for up to three pairs of endings. The values are those of the pair with the highest work of separation less the cost of its two cuts, which is the potential's less what the bare slabs gain in DFT.", "check_against_measurements": {"summary": "The works were compared with published values for 30 pairs. The 6 pairs of solid elements, whose values rest on estimated surface energies, were 0.27 J/m² off (root mean square), but the 24 of a metal on a carbide, nitride or boride, mostly measured as liquid drops and then raised by 28% (the median by which the solid metals' calculated surface energies exceed their liquids' measured surface tensions), were 1.3 J/m² too high on average, and their differences hardly beat predicting none (1.15 against 1.26 J/m²). The work functions of 41 faces, nearly all of elements, were 0.31 eV off, and 0.11 eV too low on average. Works between other compounds, and the distance, are unchecked. About a fifth of the library was added after this comparison: most of its magnets, ordered alloys and semimetals, every crystal of over 24 atoms, and those with Pr, Nd or a noble gas.", "properties": {"work of separation": {"bar": "missed, with an error in a change of 1.18 J/m², against a bar of 0.45 and 1.44 for predicting no change", "least_change_taken_as_resolved": "1.45 J/m²"}, "contact potential": {"bar": "missed, with an error in a change of 0.41 eV, against a bar of 0.30 and 0.82 for predicting no change", "least_change_taken_as_resolved": "0.45 eV"}}}, "warnings": ["Nothing tests how far the two crystals would react in time, or whether this interface could be grown. Other faces, endings or oxygen contents can give very different values."], "caution": "Some of these results are doubtful; see the notes after them.", "substrate": {"formula": "WP2", "space_group": "Cmc2_1", "lattice_lengths_A": [3.172, 11.144, 4.972], "face": "(111)", "cells_in_the_ending": 1, "outer_planes_before_relaxing": "P, W at 0.4 Å, WP₂ at 1.1 Å, P at 1.4 Å", "on_the_relaxed_bare_face": "each element's outermost atom lies at a depth of 0.0 Å for P and 0.7 Å for W", "bare_work_function_eV": 4.63}, "film": {"formula": "W", "space_group": "Im-3m", "lattice_lengths_A": [3.159, 3.159, 3.159], "face": "(111)", "cells_in_the_ending": 1, "outer_planes_before_relaxing": "W, W at 0.9 Å, W at 1.8 Å, W at 2.7 Å", "note": "The lattice lengths are the unstrained crystal's, and the bare levels the strained film's.", "bare_work_function_eV": 4.29}, "fit": "4 cells of W(111) on 2 of WP₂(111), with [1-21] along [11-2], in 67.6 Å² and 112 atoms; the film is strained by −0.2% and −2.0% in the plane and +1.1% along its normal", "values": {"work_of_separation_J_per_m2": 4.11, "shortest_distance_across_A": 2.31, "contact_potential_eV": -0.34}, "standard_errors": {}, "definitions": {"work_of_separation_J_per_m2": "The energy to part the interface into two relaxed slabs, with the film still strained.", "shortest_distance_across_A": "The shortest distance between an atom of the substrate and one of the film.", "contact_potential_eV": "The film's work function less the substrate's, on the bare faces that join."}, "search": ["the learned potential PET-MAD, with D3's dispersion, relaxed 32 placings, and has a work of separation of 4.49 J/m² for this one", "WP₂ ends, before relaxing and in one cell of its face, in P, W at 0.4 Å, WP₂ at 1.1 Å, P at 1.4 Å"], "other_endings": [], "bonding": "shortest distance across 2.31 Å (W–P, the film's atom first); contacts within 1.17 times their covalent radii and 0.7 Å of both atoms' shortest: W–P 23.7 per nm² at 2.31–2.88 Å, W–W 13.3 per nm² at 2.64–3.38 Å", "structure": {"cell_A": [[-4.925, 5.833, 0.0], [-6.661, -5.833, 0.0], [0.0, 0.0, 38.4]], "symbols": "P W P P W P P W P P W P P W P P W P P W P P W P P W P P W P P W P P W P P W P P W P P W P P W P P W P P W P P W P P W P W W W W W W W W W W W W W W W W W W W W W W W W W W W W W W W W W W W W W W W W W W W W W W W W W W W W", "substrate_atoms": 60, "positions_from_the_learned_potential_A": [[-4.29, 3.59, 7.45], [-9.44, -0.36, 7.82], [-6.53, -4.97, 7.65], [-2.81, 1.99, 7.74], [-7.32, -2.8, 8.47], [-7.16, -0.36, 8.63], [-10.12, -0.65, 10.01], [-2.7, 1.23, 10.18], [-4.91, 2.4, 10.21], [-8.71, -2.22, 10.44], [-6.52, -1.2, 11.01], [-7.2, -4.58, 11.37], [-3.45, 0.89, 12.55], [-8.53, -3.04, 12.78], [-4.08, 3.97, 12.8], [-7.84, -0.66, 13.03], [-5.66, 0.38, 13.6], [-6.34, -3.03, 13.98], [-2.6, 2.48, 15.11], [-7.66, -1.47, 15.39], [-9.87, -0.26, 15.38], [-1.18, 0.94, 15.65], [-4.8, 1.98, 16.22], [-4.63, 4.46, 16.55], [-8.34, -1.76, 17.67], [-1.15, 0.12, 17.96], [-3.14, 1.44, 17.9], [-6.78, -3.8, 18.9], [-3.79, 3.66, 18.67], [-4.94, -0.16, 19.33], [-5.15, -2.24, 7.45], [-3.65, -0.36, 7.82], [-5.66, 0.86, 7.65], [-8.6, 1.99, 7.74], [-6.45, 3.04, 8.47], [-1.37, -0.36, 8.63], [-4.33, -0.65, 10.01], [-8.49, 1.23, 10.18], [-5.78, -3.44, 10.21], [-2.91, -2.22, 10.44], [-5.65, 4.63, 11.01], [-6.33, 1.25, 11.37], [-9.25, 0.89, 12.55], [-7.66, 2.8, 12.78], [-4.94, -1.87, 12.8], [-2.05, -0.66, 13.03], [-6.53, -5.46, 13.6], [-5.48, 2.83, 13.98], [-8.41, 2.49, 15.13], [-1.88, -1.46, 15.39], [-4.08, -0.26, 15.38], [-6.97, 0.94, 15.6], [-5.64, -3.89, 16.24], [-5.49, -1.45, 16.47], [-2.61, -1.76, 17.83], [-6.78, 0.18, 17.89], [-8.88, 1.34, 17.94], [-6.0, 2.53, 18.37], [-4.88, -2.34, 18.62], [-9.21, -0.14, 19.5], [-7.17, -1.69, 30.95], [-4.68, -1.19, 30.2], [-5.52, -3.63, 29.4], [-11.29, -0.22, 28.43], [-4.68, -1.2, 27.5], [-5.52, -3.63, 26.58], [-7.16, -1.68, 25.66], [-4.68, -1.21, 24.71], [-5.51, -3.62, 23.81], [-7.14, -1.67, 22.87], [-4.68, -1.22, 21.82], [-5.53, -3.64, 21.08], [-7.38, -1.71, 19.97], [-3.84, 1.23, 30.95], [-8.01, -4.11, 30.2], [-2.19, -0.71, 29.4], [-7.96, 2.69, 28.43], [-8.01, -4.11, 27.5], [-2.19, -0.71, 26.58], [-3.83, 1.23, 25.66], [-8.0, -4.11, 24.75], [-2.21, -0.73, 23.81], [-3.83, 1.22, 22.94], [-8.0, -4.09, 22.04], [-2.19, -0.79, 21.07], [-3.52, 1.36, 20.28], [-7.96, 2.69, 30.95], [-5.48, 3.18, 30.2], [-6.32, 0.75, 29.4], [-7.16, -1.68, 28.43], [-5.47, 3.18, 27.5], [-6.32, 0.75, 26.58], [-7.96, 2.69, 25.66], [-5.49, 3.17, 24.73], [-6.32, 0.73, 23.81], [-7.97, 2.69, 22.86], [-5.48, 3.17, 21.97], [-6.28, 0.77, 21.09], [-7.84, 2.56, 20.07], [-11.3, -0.23, 30.95], [-8.81, 0.26, 30.2], [-9.65, -2.17, 29.4], [-3.83, 1.23, 28.43], [-8.8, 0.26, 27.5], [-9.65, -2.17, 26.58], [-11.29, -0.22, 25.66], [-8.79, 0.27, 24.74], [-9.64, -2.16, 23.87], [-11.31, -0.22, 22.96], [-8.8, 0.27, 21.95], [-9.68, -2.13, 21.26], [-4.79, 5.68, 20.29]], "relaxed_positions_A": [[-4.29, 3.59, 7.45], [-9.44, -0.36, 7.82], [-6.53, -4.97, 7.65], [-2.81, 1.99, 7.74], [-7.32, -2.8, 8.47], [-7.16, -0.36, 8.63], [-10.12, -0.65, 10.01], [-2.7, 1.23, 10.18], [-4.91, 2.4, 10.21], [-8.71, -2.22, 10.44], [-6.52, -1.2, 11.01], [-7.2, -4.58, 11.37], [-3.45, 0.89, 12.55], [-8.53, -3.04, 12.78], [-4.08, 3.97, 12.8], [-7.84, -0.66, 13.03], [-5.66, 0.38, 13.6], [-6.34, -3.03, 13.98], [-2.58, 2.48, 15.13], [-7.64, -1.46, 15.4], [-9.86, -0.25, 15.39], [-1.17, 0.94, 15.7], [-4.81, 1.99, 16.23], [-4.61, 4.47, 16.59], [-8.33, -1.75, 17.69], [-1.14, 0.1, 18.01], [-3.17, 1.38, 17.96], [-6.79, -3.83, 19.02], [-3.76, 3.66, 18.7], [-4.98, -0.2, 19.44], [-5.15, -2.24, 7.45], [-3.65, -0.36, 7.82], [-5.66, 0.86, 7.65], [-8.6, 1.99, 7.74], [-6.45, 3.04, 8.47], [-1.37, -0.36, 8.63], [-4.33, -0.65, 10.01], [-8.49, 1.23, 10.18], [-5.78, -3.44, 10.21], [-2.91, -2.22, 10.44], [-5.65, 4.63, 11.01], [-6.33, 1.25, 11.37], [-9.25, 0.89, 12.55], [-7.66, 2.8, 12.78], [-4.94, -1.87, 12.8], [-2.05, -0.66, 13.03], [-6.53, -5.46, 13.6], [-5.48, 2.83, 13.98], [-8.4, 2.49, 15.14], [-1.86, -1.46, 15.41], [-4.06, -0.26, 15.4], [-6.97, 0.95, 15.61], [-5.65, -3.87, 16.23], [-5.48, -1.44, 16.5], [-2.64, -1.76, 17.88], [-6.75, 0.21, 17.9], [-8.89, 1.32, 18.0], [-5.97, 2.53, 18.45], [-4.91, -2.35, 18.65], [-9.19, -0.16, 19.57], [-7.17, -1.65, 31.03], [-4.68, -1.16, 30.29], [-5.53, -3.59, 29.48], [-11.3, -0.19, 28.51], [-4.68, -1.16, 27.58], [-5.52, -3.59, 26.66], [-7.17, -1.65, 25.74], [-4.69, -1.17, 24.79], [-5.51, -3.59, 23.9], [-7.15, -1.65, 22.94], [-4.68, -1.18, 21.96], [-5.53, -3.61, 21.17], [-7.36, -1.7, 20.02], [-3.84, 1.26, 31.03], [-8.01, -4.08, 30.29], [-2.2, -0.68, 29.48], [-7.97, 2.73, 28.51], [-8.01, -4.08, 27.58], [-2.19, -0.68, 26.66], [-3.84, 1.27, 25.74], [-8.01, -4.07, 24.82], [-2.21, -0.7, 23.89], [-3.83, 1.25, 23.01], [-8.02, -4.07, 22.12], [-2.19, -0.77, 21.11], [-3.53, 1.35, 20.34], [-7.97, 2.72, 31.03], [-5.48, 3.21, 30.29], [-6.32, 0.78, 29.48], [-7.17, -1.65, 28.51], [-5.48, 3.21, 27.58], [-6.32, 0.78, 26.66], [-7.96, 2.73, 25.74], [-5.49, 3.2, 24.81], [-6.32, 0.77, 23.9], [-7.97, 2.71, 22.94], [-5.48, 3.2, 22.07], [-6.28, 0.83, 21.18], [-7.86, 2.59, 20.16], [-11.3, -0.2, 31.03], [-8.81, 0.3, 30.29], [-9.66, -2.13, 29.48], [-3.84, 1.27, 28.51], [-8.81, 0.3, 27.58], [-9.65, -2.14, 26.66], [-11.29, -0.19, 25.74], [-8.8, 0.3, 24.8], [-9.65, -2.13, 23.95], [-11.32, -0.19, 23.03], [-8.79, 0.3, 22.04], [-9.71, -2.13, 21.32], [-4.76, 5.67, 20.37]], "largest_force_eV_per_A": 0.066}, "notes_on_the_results": {"warnings": ["The joined cell has rearranged, moving an atom of P in WP₂ by 1.3 Å, and another search could end elsewhere.", "The crystals have begun to react or mix, and the values include that. These atoms have lost at least half of their shortest bonds to their own crystal, and are bonded to the other: 2 P of WP₂ (from P to W)."]}, "run_times": ["structure search with the learned potential PET-MAD and D3 (112 atoms): 230 s on 16 vCPUs (AMD EPYC).", "r²SCAN+rVV10 relaxation of a slab in our DFT code, 3 runs (52 to 112 atoms): 34 to 124 s each on 16 vCPUs (AMD EPYC).", "r²SCAN+rVV10 single point of a slab in our DFT code, 3 runs (52 to 112 atoms): 21 to 168 s each on 16 vCPUs (AMD EPYC, Intel Xeon)."]}